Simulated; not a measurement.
{"formula": "YOF", "space_group": "P4/nmm", "property": "point defect", "of": {"defect": "V on Y's site"}, "method": {"name": "HSE06 supercell at one k-point, with the atoms held where r²SCAN left them after a search in PBEsol, and corrected for its size", "program": "VASP 6.6.1, with our DFT code for the band gap and the permittivities, and pydefect 0.10.1 for the correction", "known_error": "Twelve levels of V to Ni in five semiconductors, none an oxide or halide, lay 0.2 eV too near the valence band on average and up to 0.75."}, "notes": ["Charges from +2 to −4 were calculated, in a supercell of 60 atoms whose images lie 10.2 Å apart. There, at one mean-value k-point, away from Γ, VASP relaxed 37 defect structures with PBEsol, and then, with r²SCAN, the best at each charge that the defect held. A relaxation stops, often at its first step in the second functional, once it is predicted to gain under 4 meV more in the first or 8 meV in the second, and that gain is counted. One that runs out of steps may have up to 50 meV left. The size correction (after Kumagai and Oba) uses a static permittivity of 9.2 to 15.8 by axis.", "The remaining notes are on the crystal's structure and ground state.", "A real form can lie above another if it is made at high pressure or temperature. DFT can also misrank two forms, as r²SCAN puts rutile above anatase, and hcp Co above bcc.", "The gap in r²SCAN is typically 20 to 30% too narrow, by our tests."], "caution": "Some of these results are doubtful; see the notes after them.", "values": {"host_band_gap_eV": 6.64, "stable_charges": [2, 1, 0, -1, -2, -3], "transition_levels": [{"charges": "+2/+1", "above_valence_band_eV": 0.73, "below_conduction_band_eV": 5.91}, {"charges": "+1/0", "above_valence_band_eV": 2.43, "below_conduction_band_eV": 4.21}, {"charges": "0/-1", "above_valence_band_eV": 3.97, "below_conduction_band_eV": 2.66}, {"charges": "-1/-2", "above_valence_band_eV": 5.81, "below_conduction_band_eV": 0.83}, {"charges": "-2/-3", "above_valence_band_eV": 6.44, "below_conduction_band_eV": 0.2}]}, "structure": {"origin_choice": 2, "cell": {"a": 3.833, "c": 5.45}, "sites": [["Y", "2c", 0.25, 0.25, 0.2113], ["O", "2a", 0.75, 0.25, 0], ["F", "2b", 0.75, 0.25, 0.5]], "relaxed_in": "r²SCAN", "starting_structure": "a calculated one from the Materials Project"}, "ground_state": {"method": "r²SCAN", "program": "our DFT code", "energy_above_hull_meV_per_atom": 17, "magnetic_order": "none"}, "notes_on_the_results": {"notes": ["VASP then ran HSE06 on seven of the defect's structures and on the perfect cell, with the atoms held. Those are the states that were stable in r²SCAN or might become so, and the hybrid hasn't tested any other charge. The valence-band top is the perfect cell's highest level, moved by r²SCAN's step from its k-point to the true top, and the gap of 6.6 eV is HSE06's by our DFT code.", "As the Fermi level rises through the gap, the defect's charge goes from +2 to +1, then 0, then −1, then −2, then −3. (+2/+1) lies 0.73 eV above the valence-band top and 5.91 eV below the conduction-band bottom. (+1/0) lies 2.43 eV above the valence-band top and 4.21 eV below the conduction-band bottom. (0/−1) lies 3.97 eV above the valence-band top and 2.66 eV below the conduction-band bottom. (−1/−2) lies 5.81 eV above the valence-band top and 0.83 eV below the conduction-band bottom. (−2/−3) lies 6.44 eV above the valence-band top and 0.20 eV below the conduction-band bottom.", "Counting from the valence-band top, the study from r²SCAN's energies, in the same gap, has (+2/+1) at 1.30 eV; (+1/0) at 2.86 eV; (0/−1) at 4.13 eV; (−1/−2) at 5.64 eV; (−2/−3) at 6.23 eV.", "At a charge of +2, it has 4 O at 1.80 Å, where Y had 4 O at 2.24 Å and 4 F at 2.48 Å, and lies 0.5 Å off the site. At a charge of +1, with one unpaired electron and 91% of the atoms' spin on one V, it has 4 O at 1.84 Å, where Y had 4 O at 2.24 Å and 4 F at 2.48 Å, and lies 0.6 Å off the site. At a charge of 0, with two unpaired electrons and 97% of the atoms' spin on one V, it has 4 O at 1.93 Å, where Y had 4 O at 2.24 Å and 4 F at 2.48 Å, and lies 0.6 Å off the site. At a charge of −1, with three unpaired electrons and 96% of the atoms' spin on one V, it has 4 O at 1.98 to 2.09 Å, where Y had 4 O at 2.24 Å and 4 F at 2.48 Å, and lies 0.6 Å off the site. At a charge of −2, with four unpaired electrons and 87% of the atoms' spin on one V, it has 4 O at 2.03 Å, where Y had 4 O at 2.24 Å and 4 F at 2.48 Å, and lies 1.1 Å off the site.", "At a charge of −4 at least one starting structure didn't settle, or rearranged the whole cell, and is left out. Where V has a partly filled d or f shell, its levels are less sure, since its structures and spins are r²SCAN's, and a hybrid too can misplace such a shell. That near the conduction-band bottom, and at so high a charge, (−2/−3) may not lie in the gap at all, given the error of the correction for the cell's size.", "Places off the site weren't searched at a charge of +2, and so small an ion may lie lower at one. Only the nearest neighbours are listed, so longer bonds may be left out.", "In the study in r²SCAN, the last electron at a charge of −3 is bound hardly more deeply, if at all, than one that traps itself in the perfect crystal, which gains perhaps 0.66 eV with its self-interaction avoided. So it may belong or pass to the host, and that charge may not be stable. HSE06 often makes so wide a gap too narrow, by a few tenths of an eV or, in the widest, by over 2 eV, so levels may lie further from one edge or both than is given, and one just inside the true gap may be missed.", "The remaining notes are on the crystal's structure and ground state.", "The crystal lies 17 meV per atom above another structure of this formula, a measured one (COD 2106385) in space group R-3m."]}, "run_times": {"this_property": ["Our DFT code, r²SCAN single point (6 atoms, 108 k-points): 4 s on 4 vCPUs (AMD EPYC).", "Our DFT code, HSE06 single point with band energies (6 atoms, 64 k-points, bands at 4 k-points): 15 s on 16 vCPUs (AMD EPYC).", "Our DFT code, r²SCAN single point with band energies (6 atoms, 216 k-points, bands at 4 k-points): 5 s on 4 vCPUs (AMD EPYC).", "Our DFT code, r²SCAN DFPT Γ-point phonons, permittivity and Born charges with their ground state (6 atoms, 108 k-points, 108-point k-mesh for the density and further k-points of its own for the field's response): 17 s on 4 vCPUs (AMD EPYC).", "pydefect, finite-size charge corrections, 43 runs: 2 to 3 s each on 4 vCPUs, summing to 95 s.", "Its runs, timed or not, include those on the perfect crystal, and the semilocal search for the defect's structures."]}}